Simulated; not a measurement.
{"formula": "CsRbFeCl4", "space_group": "P-1", "property": "refractive index and optical absorption", "method": {"name": "r²SCAN+U+rVV10 by independent particles, moved to HSE06's gap, without excitons, local fields, phonons or spin–orbit coupling", "program": "dft", "known_error": "We have no test on magnets, and in our tests on 54 other crystals with direct gaps over 1.2 eV, it missed the refractive index measured below the gap by 3% on average."}, "notes": ["In a magnet one shift for all transitions is crude, and those within an ion's own shell, which colour many such crystals, are missing.", "The onsets share the error of HSE06's gap. In our tests on 44 magnetic insulators of 3d metals, HSE06 missed the measured gap, mostly an edge of absorption, by 0.7 eV on average, and was usually too wide.", "The remaining notes are on the crystal's structure and ground state.", "In our tests on five chlorides and bromides, the gap in r²SCAN with a U was up to 1.5 eV too narrow.", "r²SCAN+U+rVV10 can choose the wrong magnetic order, or give one to a crystal that really has none.", "With a U, an order of the d orbitals can distort a crystal far more than it really does."], "values": {"refractive_index_at_long_wavelengths": 1.66, "electronic_permittivity": 2.75, "refractive_index_at_589_nm": 1.68, "refractive_index_at_589_nm_by_polarisation": {"at 32° from b": 1.68, "at 36° from c": 1.68, "at 30° from a": 1.69}, "birefringence_at_long_wavelengths": 0.013, "birefringence_at_589_nm": 0.014, "abbe_number": 40, "onset_of_direct_absorption_at_1_per_μm_eV": 3.94, "onset_above_band_gap_eV": 0.29, "onset_of_direct_absorption_at_10_per_μm_eV": 5.79, "direct_absorption_at_589_nm_per_μm": 0, "efficiency_of_an_ideal_solar_cell_0.5_μm_thick_by_direct_absorption_percent": 0.1}, "structure": {"cell": {"a": 6.533, "b": 7.194, "c": 9.599, "alpha": 90.45, "beta": 106.15, "gamma": 90.38}, "sites": [["Cs", "2i", 0.2447, 0.2509, 0.1009], ["Rb", "2i", 0.1702, 0.7551, 0.4749], ["Fe", "2i", 0.3927, 0.2546, 0.7242], ["Cl", "2i", 0.2214, 0.512, 0.7756], ["Cl", "2i", 0.2301, 0.9913, 0.7806], ["Cl", "2i", 0.2523, 0.7538, 0.1558], ["Cl", "2i", 0.3139, 0.2526, 0.4701]], "relaxed_in": "r²SCAN+U+rVV10 (U = 2.5 eV on Fe)", "starting_structure": "a calculated one from the Alexandria database"}, "ground_state": {"method": "r²SCAN+U+rVV10", "program": "dft", "energy_above_hull_meV_per_atom": 31, "magnetic_order": "antiferromagnetic"}, "notes_on_the_results": {"notes": ["Every transition is moved up by 0.71 eV, which makes the least direct gap 3.65 eV, as in HSE06. That is also its band gap.", "The transition across r²SCAN+U+rVV10's least direct gap is forbidden or nearly so: its Kane energy 2|p|²/m is under 0.01 eV. No transition at that point up to 3.0 eV higher has a mean Kane energy of 1 eV.", "Some polarisation reaches 1 per μm at 3.92 eV, and each has done so by 4.97 eV. But they don't all reach it at once until 5.54 eV.", "Up to 11 eV, the mean ε₂, smoothed by 0.1 eV, has peaks of 0.20 at 4.0 eV, 0.96 at 6.1 eV, 2.1 at 8.1 eV and 3.4 at 9.2 eV.", "The remaining notes are on the crystal's structure and ground state.", "The crystal's relaxation began in space group P2_1/m with 14 atoms in the primitive cell, and didn't keep that symmetry."]}, "run_times": {"this_property": ["HSE06 single point with band energies (28 atoms, 8 k-points, bands at 4 k-points, spin-polarised): 1.9 min on 32 vCPUs (Intel Xeon).", "r²SCAN+U+rVV10 single point with independent-particle optics (28 atoms, 48 k-points, 12-point k-mesh for the optics, 295 bands, k·p interpolation between the k-points, spin-polarised): 2.8 min on 16 vCPUs (Intel Xeon).", "r²SCAN+U+rVV10 single point with independent-particle optics (28 atoms, 48 k-points, 1 k-point for the optics, 82 empty bands, spin-polarised): 5.0 min on 16 vCPUs (Intel Xeon).", "Together these used 3.0 vCPU-hours."]}}